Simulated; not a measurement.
{"formula": "Y2GeTaN5", "space_group": "Cmc2_1", "property": "band gap under pressure", "method": {"name": "r²SCAN, from cells of slightly less and more volume with the shape and atoms relaxed, at 0 K", "program": "dft", "known_error": "In our tests of r²SCAN on nine mostly stiff crystals without moments, the gap's dE/d ln V was on average 1.0 eV from the measured one and its dE/dP 7 meV per GPa, though a soft crystal's error per GPa can be many times that."}, "notes": ["The slopes leave out spin–orbit coupling, which can change them."], "caution": "Some of these results are doubtful; see the notes after them.", "structure": {"cell": {"a": 3.16, "b": 13.604, "c": 10.119}, "sites": [["Y", "4a", 0, 0.1177, 0], ["Y", "4a", 0, 0.1297, 0.4322], ["Ge", "4a", 0, 0.4918, 0.2387], ["Ta", "4a", 0, 0.2249, 0.7072], ["N", "4a", 0, 0.0587, 0.6672], ["N", "4a", 0, 0.2854, 0.0694], ["N", "4a", 0, 0.2959, 0.342], ["N", "4a", 0, 0.3705, 0.7017], ["N", "4a", 0, 0.4998, 0.4209]], "relaxed_in": "r²SCAN", "starting_structure": "a calculated one from the Alexandria database"}, "values": {"gap_slope_with_pressure_meV_per_GPa": -1.8, "gap_slope_with_log_volume_eV": 0.31, "least_direct_gap_slope_with_log_volume_eV": 0.22, "hydrostatic_bulk_modulus_GPa": 173}, "ground_state": {"method": "r²SCAN", "program": "dft", "energy_above_hull_meV_per_atom": 0, "band_gap_eV": 0.62, "band_gap_with_spin_orbit_eV": 0.62, "magnetic_order": "none"}, "notes_on_the_results": {"notes": ["With 2% less and more volume (steps of 0.02 in ln V), and the shape and atoms relaxed, the pressure changes by +3.69 and −3.24 GPa, which is a bulk modulus of 173 GPa. Each 1% of volume changes a by 0.24%, b by 0.27% and c by 0.50%.", "The r²SCAN gap changes by −7 meV when squeezed and by +6 meV when stretched, so dE/d ln V is 0.31 eV and dE/dP is −1.8 meV per GPa.", "The least direct gap changes by −4 meV when squeezed and by +4 meV when stretched, so its dE/d ln V is 0.22 eV and its dE/dP is −1.3 meV per GPa.", "Its elastic constants didn't settle whether the structure is mechanically stable, and these results are for it with its symmetry kept.", "A slope of under 1 eV in the volume is within the method's error, so even its sign is unsure.", "The remaining notes are on the crystal's structure and ground state.", "At its size, the gap in r²SCAN is typically 20 to 40% too narrow, by our tests, and can be under half the real one."]}, "run_times": {"this_property": ["r²SCAN relaxation in a fixed cell, 6 runs (18 atoms, 180 k-points): from 27 s (4 steps) to 67 s (6 steps) on 16 vCPUs (AMD EPYC), summing to 4.2 min.", "r²SCAN single point with band energies, 3 runs (18 atoms, 120 k-points, bands at 56 k-points): 13 to 14 s each on 16 vCPUs (AMD EPYC), summing to 41 s.", "Together these used 78 vCPU-minutes."]}}